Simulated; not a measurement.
{"formula": "PdPtS2", "space_group": "Pmmm", "property": "Seebeck coefficient against doping and temperature", "of": {"carriers": "electrons"}, "method": {"name": "Boltzmann equation at a constant relaxation time, on r²SCAN's bands with spin–orbit coupling", "program": "The DFT code and BoltzTraP2 26.3.1", "known_error": "In our tests on 18 doped crystals with gaps under 1 eV in r²SCAN, it missed 76 measured coefficients by 24 μV/K in the median, and nine in ten by under 100."}, "notes": ["BoltzTraP2 interpolated the bands from 516 k-points that symmetry leaves distinct, and misses further points near the edges by about 1 meV.", "Each mass is that of one parabolic band with as many electrons and the same conductivity or Seebeck coefficient. Those are of the electrons alone, and count the undoped crystal's own among them.", "The values without an axis are for grains of all orientations side by side.", "While one sign of carrier conducts, the coefficient depends on how the relaxation time changes with energy, and not on its length. The second set of values has scattering in proportion to the density of states, which in doped crystals missed measurements by more, nearly always falling short, and sometimes had the wrong sign.", "Doping only moves the Fermi level in the static crystal's bands, which is crude at 10²¹ per cm³. Phonon drag and polarons are left out, and whether the crystal can be so doped or so heated isn't calculated.", "The remaining notes are on the crystal's structure and ground state.", "The ground state's two gaps alone don't show whether spin–orbit coupling has inverted the bands."], "caution": "Some of these results are doubtful; see the notes after them.", "structure": {"cell": {"a": 3.497, "b": 3.496, "c": 6.142}, "sites": [["Pd", "1a", 0, 0, 0], ["Pt", "1h", 0.5, 0.5, 0.5], ["S", "2s", 0.5, 0, 0.2523]], "relaxed_in": "r²SCAN", "starting_structure": "a calculated one from the Open Quantum Materials Database"}, "values": {"net_doping_per_cm3": [1e+18, 1e+19, 1e+20, 1e+21], "seebeck_coefficient_microvolt_per_K": {"300 K": [-93, -293, -134, -36], "600 K": [21, -44, -196, -71], "900 K": [2, -15, -132, -101]}, "seebeck_coefficient_with_scattering_by_density_of_states_microvolt_per_K": {"300 K": [-115, -258, -99, -21], "600 K": [-121, -150, -159, -41], "900 K": [-136, -141, -157, -60]}, "seebeck_coefficient_by_axis_microvolt_per_K": {"a": {"300 K": [127, -273, -138, -40], "600 K": [151, 87, -184, -77], "900 K": [103, 86, -68, -109]}, "b": {"300 K": [-134, -293, -129, -33], "600 K": [-51, -104, -192, -65], "900 K": [-58, -71, -154, -94]}, "c": {"300 K": [-299, -304, -136, -36], "600 K": [-56, -115, -207, -70], "900 K": [-50, -65, -162, -100]}}, "conductivity_over_relaxation_time_1e18_per_ohm_m_s": {"300 K": [0.086, 0.31, 3.2, 42], "600 K": [1.3, 1.4, 3.7, 41], "900 K": [4.7, 4.7, 6.0, 41]}, "conductivity_over_relaxation_time_by_axis_1e18_per_ohm_m_s": {"a": {"300 K": [0.093, 0.22, 2.3, 34], "600 K": [1.5, 1.4, 2.8, 34], "900 K": [4.9, 4.9, 5.3, 34]}, "b": {"300 K": [0.081, 0.31, 3.1, 34], "600 K": [1.1, 1.2, 3.4, 33], "900 K": [3.6, 3.7, 5.0, 32]}, "c": {"300 K": [0.083, 0.4, 4.2, 58], "600 K": [1.4, 1.6, 4.9, 57], "900 K": [5.6, 5.6, 7.7, 56]}}, "undoped_seebeck_coefficient_microvolt_per_K": {"300 K": 62, "600 K": 29, "900 K": 3}, "undoped_seebeck_coefficient_with_scattering_by_density_of_states_microvolt_per_K": {"300 K": 12, "600 K": -117, "900 K": -135}, "undoped_seebeck_coefficient_by_axis_microvolt_per_K": {"a": {"300 K": 258, "600 K": 157, "900 K": 105}, "b": {"300 K": 11, "600 K": -44, "900 K": -56}, "c": {"300 K": -198, "600 K": -48, "900 K": -48}}, "undoped_conductivity_over_relaxation_time_1e18_per_ohm_m_s": {"300 K": 0.083, "600 K": 1.3, "900 K": 4.7}, "undoped_conductivity_over_relaxation_time_by_axis_1e18_per_ohm_m_s": {"a": {"300 K": 0.11, "600 K": 1.5, "900 K": 4.9}, "b": {"300 K": 0.076, "600 K": 1.1, "900 K": 3.6}, "c": {"300 K": 0.066, "600 K": 1.4, "900 K": 5.5}}, "undoped_carriers_of_each_sign_per_cm3": {"300 K": 1.2e+18, "600 K": 2e+19, "900 K": 7.2e+19}, "fermi_level_above_the_conduction_band_bottom_eV": {"300 K": [-0.07, -0.02, 0.07, 0.33], "600 K": [-0.06, -0.05, 0.04, 0.32], "900 K": [-0.04, -0.03, 0.02, 0.31]}, "conductivity_mass_in_electron_masses": {"300 K": [0.95, 0.94, 0.88, 0.67], "600 K": [0.83, 0.83, 0.8, 0.68], "900 K": [0.76, 0.76, 0.75, 0.69]}, "seebeck_mass_in_electron_masses": {"300 K": [1.1, 1.1, 1.1, 1.2], "600 K": [1.2, 1.2, 1.2, 1.2], "900 K": [1.2, 1.2, 1.2, 1.2]}, "highest_power_factor_over_relaxation_time_1e10_W_per_m_K2_s": {"300 K": 7.3, "600 K": 23, "900 K": 42}, "doping_at_that_power_factor_per_cm3": {"300 K": 3e+20, "600 K": 5e+20, "900 K": 8e+20}, "seebeck_coefficient_at_that_power_factor_microvolt_per_K": {"300 K": -75, "600 K": -110, "900 K": -116}, "with_a_coefficient_of_at_least_100_microvolt_per_K": {"highest_power_factor_over_relaxation_time_1e10_W_per_m_K2_s": {"300 K": 6.6}, "doping_at_that_power_factor_per_cm3": {"300 K": 2e+20}, "seebeck_coefficient_at_that_power_factor_microvolt_per_K": {"300 K": -100}}, "gap_of_these_bands_eV": 0.16}, "ground_state": {"method": "r²SCAN", "program": "dft", "energy_above_hull_meV_per_atom": 3, "magnetic_order": "none"}, "notes_on_the_results": {"notes": ["The undoped crystal's own electrons and holes change the coefficient by 10 μV/K or more up to 10¹⁹ per cm³ at 300 K, up to 10²⁰ at 600 K and up to 10²⁰ at 900 K, and the second set's often at heavier doping and lower temperature too. Those values, of which some even have their sign reversed, hang on the gap, and on giving electrons and holes the same relaxation time. r²SCAN usually makes a gap too narrow. HSE06 gives these bands a gap of 0.96 eV.", "The bands have a gap of 0.16 eV, against a gap of 0.20 eV without spin–orbit coupling.", "Within 0.3 eV of their bottom, the conduction bands have minima at the zone-boundary point k = (0.5, 0.5, 0) (one valley) and at a point near k = (0.26, 0, 0.5) (2 valleys, 0.11 eV higher). Here k is in the reciprocal axes of the conventional cell. Valleys with a barrier of under 15 meV between them count as one.", "The undoped values hang on the gap, and the coefficient above all on the assumption that electrons and holes have the same relaxation time. At 600 and 900 K the two sets disagree even in its sign, so the bands alone don't settle it.", "The highest power factor is sought among the dopings of 10¹⁷ to 10²¹ per cm³ that give the coefficient the carriers' own sign, and leave the Fermi level within 0.5 eV of the gap. At 300 K its coefficient is under 100 μV/K in size, so the carriers' own conduction of heat would leave a poor thermoelectric.", "The remaining notes are on the crystal's structure and ground state.", "In r²SCAN, a gap as narrow as this crystal's is often half the real one, or less."]}, "run_times": {"this_property": ["r²SCAN+SOC single point with band energies, 3 runs (4 atoms, 280 k-points): from 8 s (bands at 100 k-points) to 13 s (bands at 224 k-points) on 16 vCPUs (AMD EPYC), summing to 29 s.", "BoltzTraP2, band interpolation and Boltzmann transport (4 atoms, 5 bands, 516 irreducible k-points): 7 s on 4 vCPUs (AMD EPYC).", "BoltzTraP2, band interpolation and search for valleys (4 atoms, 5 bands, 516 irreducible k-points): 6 s on 4 vCPUs (AMD EPYC).", "Together these used 8.6 vCPU-minutes."]}}